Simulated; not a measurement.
{"formula": "CdSiO3", "space_group": "C2/c", "property": "refractive index and optical absorption", "method": {"name": "r²SCAN by independent particles, moved to HSE06's gap, without excitons, local fields, phonons or spin–orbit coupling", "program": "dft", "known_error": "In our tests on 54 crystals with direct gaps over 1.2 eV, it missed the refractive index measured below the gap by 3% on average, while Abbe numbers were about a quarter too high, and absorption near the edge was often only half the measured."}, "notes": ["The remaining notes are on the crystal's structure and ground state.", "The gap in r²SCAN is typically 20 to 30% too narrow, by our tests."], "caution": "The crystal's structure or ground state is in some doubt; see the notes after the results.", "values": {"refractive_index_at_long_wavelengths": 1.75, "electronic_permittivity": 3.06, "refractive_index_at_589_nm": 1.77, "refractive_index_at_589_nm_by_polarisation": {"at 24° from a": 1.74, "along b": 1.77, "at 38° from c": 1.8}, "birefringence_at_long_wavelengths": 0.052, "birefringence_at_589_nm": 0.056, "abbe_number": 53, "onset_of_direct_absorption_at_1_per_μm_eV": 5.04, "onset_above_band_gap_eV": 0.59, "onset_of_direct_absorption_at_10_per_μm_eV": 6.2, "direct_absorption_at_589_nm_per_μm": 0, "efficiency_of_an_ideal_solar_cell_0.5_μm_thick_by_direct_absorption_percent": 0.0}, "measured": ["Measured on CdSiO3 (orthorhombic): refractive index 1.739 (at 589 nm).", "Measured on CdSiO3 (orthorhombic): refractive index 1.739 (at 589 nm, single value listed).", "Measured on CdSiO3 (orthorhombic): refractive index 1.739 (at 589 nm, single value)."], "structure": {"cell": {"a": 9.993, "b": 9.643, "c": 5.213, "beta": 103.82}, "sites": [["Cd", "4e", 0, 0.0986, 0.25], ["Cd", "4e", 0, 0.7117, 0.25], ["Si", "8f", 0.2057, 0.415, 0.2628], ["O", "8f", 0.1281, 0.0935, 0.6656], ["O", "8f", 0.1271, 0.2763, 0.1444], ["O", "8f", 0.155, 0.4624, 0.5324]], "relaxed_in": "r²SCAN", "starting_structure": "a calculated one from the Alexandria database"}, "ground_state": {"method": "r²SCAN", "program": "dft", "energy_above_hull_meV_per_atom": 21, "magnetic_order": "none"}, "notes_on_the_results": {"notes": ["Every transition is moved up by 1.13 eV, which makes the least direct gap 4.63 eV, as in HSE06. The band gap in HSE06 is 4.45 eV, and without phonons nothing is absorbed between the two.", "The transition across r²SCAN's least direct gap, at Γ, is forbidden or nearly so: its Kane energy 2|p|²/m is under 0.01 eV. The first transition at that point whose mean Kane energy is 1 eV or more lies 1.45 eV higher.", "Direct absorption that is under 1 per μm, but can still matter in a thick piece, begins at the least direct gap of 4.63 eV.", "Some polarisation reaches 1 per μm at 4.89 eV, and at 5.43 eV all of them do, a spread of 0.54 eV. The first polarisation lies at 22° from a and the last along b, 90° apart.", "Up to 12 eV, the mean ε₂, smoothed by 0.1 eV, has a peak of 3.1 at 11.0 eV.", "The onsets share the error of HSE06's gap. In our tests on crystals other than halides to which it gave 4 to 6 eV, HSE06 missed 14 measured band gaps by 0.4 eV on average, nearly always too narrow, and 28 edges of absorption by as much, either way.", "The remaining notes are on the crystal's structure and ground state.", "The crystal's relaxation moved far from the starting structure.", "The crystal lies 21 meV per atom above another structure of this formula, a measured one (COD 2206022) in space group P2_1/c."]}, "run_times": {"this_property": ["HSE06 single point with band energies (20 atoms, 24 k-points, bands at 5 k-points): 53 s on 16 vCPUs (Intel Xeon).", "r²SCAN single point with independent-particle optics (20 atoms, 75 k-points, 140 bands, k·p interpolation between the k-points): 81 s on 4 vCPUs (Intel Xeon).", "r²SCAN single point with independent-particle optics (20 atoms, 75 k-points, 1 k-point for the optics, 31 empty bands): 40 s on 4 vCPUs (Intel Xeon).", "Together these used 22 vCPU-minutes."]}}